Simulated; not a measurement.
{"formula": "SrGeMoO5", "space_group": "C2/c", "property": "magnetic ordering temperature, exchange couplings and magnons", "method": {"name": "r²SCAN+U (U = 2.7 eV on Mo) fit to collinear orders' energies, with a classical Monte Carlo", "program": "The DFT code and UppASD 6.0.2", "known_error": "On oxides and fluorides with a U it was mostly too low, and came within a quarter of the measured ordering temperature for 7 of 9 in our first test but only 1 of 11 in a second, where it gave 0.1 to 2 times the measured one, and it was far too high for a ferromagnetic iodide."}, "notes": ["The couplings are from the energies of collinear orders, with the relaxed crystal held. 16 runs were made, in cells of up to 32 atoms. The k-meshes have 24 to 45 points.", "The magnons are from linear spin-wave theory without anisotropy.", "The Curie–Weiss temperature is much rougher than an ordering temperature, and can have the wrong sign where couplings compete.", "A coupling's neighbours are the number of such pairs that an atom of its first site has, on average.", "With the same couplings, quantum spins S would have mean-field and Curie–Weiss temperatures (S + 1)/S times as large as these classical ones.", "With a U the couplings and magnons may still be too strong. Classical spins order too low, which can hide that in the temperature.", "The remaining notes are on the crystal's structure and ground state.", "The gap in r²SCAN+U may be too narrow, but a U on Mo or W can also open a gap in a crystal that is really a metal.", "r²SCAN+U can choose the wrong magnetic order, or give one to a crystal that really has none."], "values": {"neel_temperature_K": 91, "mean_field_temperature_K": 398, "curie_weiss_temperature_K": 372, "model_keeps_the_order": true, "magnon_bandwidth_meV": 212, "fastest_magnon_speed_km_per_s": 9.6, "slowest_magnon_speed_km_per_s": 1.6, "mean_spins_with_what_they_induce_μB": {"Mo": 2.0}, "chief_couplings": [{"pair": "Mo–Mo", "distance_Å": 3.68, "neighbours": 2, "spins": "parallel", "J_meV": 52.1}, {"pair": "Mo–Mo", "distance_Å": 5.78, "neighbours": 2, "spins": "opposed", "J_meV": -1.7}, {"pair": "Mo–Mo", "distance_Å": 7.37, "neighbours": 2, "spins": "parallel", "J_meV": -2.3}]}, "structure": {"cell": {"a": 6.908, "b": 9.26, "c": 7.365, "beta": 114.06}, "sites": [["Sr", "4e", 0, 0.3316, 0.25], ["Ge", "4e", 0, 0.6861, 0.25], ["Mo", "4a", 0, 0, 0], ["O", "4e", 0, 0.0599, 0.25], ["O", "8f", 0.1027, 0.2111, 0.609], ["O", "8f", 0.188, 0.4335, 0.9153]], "relaxed_in": "r²SCAN+U (U = 2.7 eV on Mo)", "starting_structure": "a calculated one from the Alexandria database"}, "ground_state": {"method": "r²SCAN+U", "program": "dft", "energy_above_hull_meV_per_atom": 0, "magnetic_order": "antiferromagnetic"}, "notes_on_the_results": {"notes": ["They are fitted to E = −Σ J e·e over pairs of unit vectors, so a positive J favours parallel spins. There are 7 couplings, out to 7.4 Å, which take in those of longer bonds. Of the couplings, 4 are too small to tell from none, and taken as none. The fit misses the energies by 1.1 meV per spin, where those energies span 110 meV per spin.", "All of one atom's couplings add up to: Mo +103 meV. In such a sum each counts as positive where it favours this order. In the model, parallel spins lie 3.3 meV per spin above this order, with the structure held.", "In the model this order is stable against every small turn, so no spiral, canting or other order lies lower."]}, "run_times": {"this_property": ["r²SCAN+U single point, 15 runs (spin-polarised): from 10 s (16 atoms, 45 k-points) to 29 s (32 atoms, 24 k-points) on 16 vCPUs, summing to 4.1 min.", "r²SCAN+U single point (16 atoms, 45 k-points, spin-polarised): 15 s on 4 vCPUs (AMD EPYC).", "UppASD, classical Heisenberg Monte Carlo temperature scan with the model's ground state and spin waves (4 spins and 12 couplings per cell, supercells of some thousands of spins): 25 s on 16 vCPUs (AMD EPYC).", "Together these used 74 vCPU-minutes."]}}